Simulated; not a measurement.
{"formula": "Na2BaTi2Si4O14", "space_group": "Ima2", "property": "band gap", "method": {"name": "HSE06, without phonons or spin–orbit coupling, but for the values that name the coupling", "program": "dft"}, "notes": ["Coordinates of k are in the reciprocal axes of the conventional cell."], "structure": {"cell": {"a": 10.413, "b": 13.918, "c": 8.1}, "sites": [["Na", "4a", 0, 0, 0], ["Na", "4b", 0.25, 0.1509, 0.0064], ["Ba", "4b", 0.25, 0.7489, 0.5015], ["Ti", "4b", 0.25, 0.5316, 0.7725], ["Ti", "4b", 0.25, 0.5333, 0.2747], ["Si", "8c", 0.0297, 0.1445, 0.2962], ["Si", "8c", 0.0298, 0.1452, 0.6925], ["O", "4b", 0.25, 0.5343, 0.9838], ["O", "4b", 0.25, 0.5474, 0.4856], ["O", "8c", 0.0367, 0.1409, 0.4943], ["O", "8c", 0.0892, 0.2492, 0.2422], ["O", "8c", 0.1173, 0.0659, 0.7809], ["O", "8c", 0.1192, 0.0647, 0.2121], ["O", "8c", 0.1188, 0.6387, 0.7383], ["O", "8c", 0.1191, 0.6405, 0.2478]], "relaxed_in": "r²SCAN", "starting_structure": "a calculated one from the Materials Project"}, "values": {"band_gap_eV": 5.33, "gap_type": "indirect, but nearly direct", "valence_top_at": "zone-boundary point k = (0, 1, 0)", "conduction_bottom_at": "Γ", "least_direct_gap_eV": 5.35, "least_direct_gap_at": "zone-boundary point k = (0, 1, 0)", "band_gap_with_spin_orbit_eV": 5.33}, "ground_state": {"method": "r²SCAN", "program": "dft", "energy_above_hull_meV_per_atom": 15, "band_gap_eV": 3.93, "magnetic_order": "none"}, "notes_on_the_results": {"notes": ["Spin–orbit coupling doesn't change the gap in r²SCAN on this structure, and so is taken not to change HSE06's."], "on_the_method": {"known_error": "In our tests on 35 oxides of early transition metals to which it gave over 4 eV, HSE06's gap was always wider than the measured one, mostly an edge of absorption, by 1.0 eV on average."}}, "run_times": {"this_property": ["HSE06 single point with band energies (46 atoms, 16 k-points, bands at 4 k-points): 75 s on 16 vCPUs (AMD EPYC).", "r²SCAN+SOC single point with band energies (46 atoms, 3×3×3 k-mesh, with a search for the band edges over many further k-points): 2.9 min on 16 vCPUs (AMD EPYC).", "Together these used 66 vCPU-minutes.", "Of these, the runs added for a study of the band edges with spin–orbit coupling (methods run: r²SCAN+SOC) used 46 vCPU-minutes.", "A calculation may also rest on runs that weren't added for it."]}}